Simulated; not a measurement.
{"formula": "Pd8InGe2", "space_group": "C2/m", "property": "Bader charges", "method": {"name": "r²SCAN, with Bader's analysis of the density", "program": "our DFT code", "known_error": "In our tests on over 100 crystals, our DFT code's and VASP's mean charges of an element differed by 0.01 e in the median, and by about 0.3 e at most, in perchlorates, where our DFT code's match a calculation with all the electrons."}, "notes": ["A Bader charge is not an oxidation state: in a salt it's usually smaller, and in an alloy it also counts how the atoms share the space.", "Our own script averages the atoms' charges, and gives any maximum of the density on a bond between two like atoms of a non-metal or metalloid to those atoms.", "Electrons between the atoms, as in an electride, count as an atom's unless the density has a maximum there."], "structure": {"cell": {"a": 7.4, "b": 11.083, "c": 4.49, "beta": 107.2}, "sites": [["Pd", "4g", 0, 0.2396, 0], ["Pd", "4i", 0.3827, 0, 0.179], ["Pd", "8j", 0.1968, 0.1252, 0.5927], ["In", "2a", 0, 0, 0], ["Ge", "4h", 0, 0.3202, 0.5]], "relaxed_in": "r²SCAN", "starting_structure": "a calculated one from the Alexandria database"}, "values": {"mean_charges_e": {"Pd": -0.24, "In": 0.77, "Ge": 0.56}, "mean_basin_volumes_Å3": {"Pd": 17.0, "In": 15.5, "Ge": 12.1}}, "ground_state": {"method": "r²SCAN", "program": "our DFT code", "energy_above_hull_meV_per_atom": 68, "magnetic_order": "none"}, "notes_on_the_results": {"notes": ["The remaining notes are on the crystal's structure and ground state.", "Another structure of this formula, one from Alexandria in space group Immm, lies 35 meV per atom below the crystal."]}, "run_times": {"this_property": ["Our DFT code, r²SCAN single point with Bader charges (11 atoms, 540 k-points): 13 s on 16 vCPUs (AMD EPYC)."]}}